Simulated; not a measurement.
{"formula": "Sr2Ca2Cu3GaO9", "space_group": "Ima2", "property": "band gap", "method": {"name": "HSE06, without phonons or spin–orbit coupling", "program": "dft", "known_error": "In our tests HSE06 left no gap in two magnets that are measured to have one of about 1 eV or more."}, "notes": ["The calculation keeps the crystal's symmetry, so it could miss a gap that needs orbitals or charges to order, or atoms to pair.", "The remaining notes are on the crystal's structure and ground state.", "Without a U, r²SCAN can turn an insulating oxide or halide with moments into a metal.", "r²SCAN can give a metal moments that are too large, or that the real one lacks, and can choose the wrong order."], "caution": "Some of these results are doubtful; see the notes after them.", "values": {"band_gap_eV": 0.0, "sizes_of_the_largest_moments_within_atomic_spheres_μB": {"Cu": 0.63}}, "structure": {"cell": {"a": 29.497, "b": 5.39, "c": 5.332}, "sites": [["Sr", "8c", 0.172, 0.0117, 0], ["Ca", "8c", 0.0556, 0.5011, 0.4988], ["Cu", "4a", 0, 0, 0.4989], ["Cu", "8c", 0.1117, 0.5001, 0.9982], ["Ga", "4b", 0.25, 0.5707, 0.0448], ["O", "4b", 0.25, 0.6112, 0.3973], ["O", "8c", 0.0005, 0.75, 0.2489], ["O", "8c", 0.105, 0.2487, 0.7493], ["O", "8c", 0.1072, 0.75, 0.7481], ["O", "8c", 0.192, 0.0362, 0.4802]], "relaxed_in": "r²SCAN", "starting_structure": "a calculated one from the Materials Project"}, "ground_state": {"method": "r²SCAN", "program": "dft", "energy_above_hull_meV_per_atom": 15, "band_gap_eV": 0.0, "magnetic_order": "antiferromagnetic", "kind_of_order_is_decided_in_this_method": false}, "notes_on_the_results": {"notes": ["The moments change markedly in HSE06: one on Cu is 0.62 μB, against 0.24 μB in r²SCAN.", "HSE06's run for the gap ends with other moments than the ground state's: the net moment per formula unit goes from 0.00 to 0.69 μB and the moment on one Cu goes from 0.12 to 0.48 μB.", "The remaining notes are on the crystal's structure and ground state.", "The magnetic order is undecided, since the lowest states are too close to rank with confidence."]}, "run_times": {"this_property": ["HSE06 single point with band energies, 2 runs (34 atoms, 35 k-points, spin-polarised): 29 min (bands at 12 k-points) and 50 min (bands at 11 k-points) on 32 vCPUs (AMD EPYC).", "PBEsol+U single point, 2 runs (34 atoms, 9 k-points, spin-polarised): 30 to 32 s each on 4 vCPUs (AMD EPYC).", "PBEsol+U search for the lowest filling of the orbitals (34 atoms, 9 k-points, spin-polarised, light settings): 13 min on 4 vCPUs (AMD EPYC).", "Together these used 43 vCPU-hours."]}}